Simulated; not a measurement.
{"formula": "Cu2BeSiSe4", "space_group": "I-42m", "property": "point defect", "of": {"defect": "Si on Be's site"}, "method": {"name": "HSE06 supercell at one k-point, with the atoms held where r²SCAN left them after a search in PBEsol, and corrected for its size", "program": "VASP 6.6.1, with our DFT code for the band gap and the permittivities, and pydefect 0.10.1 for the correction"}, "notes": ["Charges from +2 to −2 were calculated, in a supercell of 48 atoms whose images lie 10.1 Å apart. There, at one mean-value k-point, away from Γ, VASP relaxed 19 defect structures with PBEsol, and then, with r²SCAN, the best at each charge that the defect held. A relaxation stops, often at its first step in the second functional, once it is predicted to gain under 4 meV more in the first or 8 meV in the second, and that gain is counted. One that runs out of steps may have up to 50 meV left. The size correction (after Kumagai and Oba) uses a static permittivity of 9.5 to 10.0 by axis.", "Only the nearest neighbours are listed, so longer bonds may be left out.", "The remaining notes are on the crystal's structure and ground state.", "Another structure of this formula, one from our own calculations in space group I-4, lies 34 meV per atom below the crystal.", "r²SCAN puts Cu's and Ag's filled d levels too high, so such a compound's gap is typically 0.6 to 1.1 eV too narrow, and can close."], "caution": "Some of these results are doubtful; see the notes after them.", "values": {"host_band_gap_eV": 1.7, "stable_charges": [2, 0, -1], "further_charges_may_be_stable": true, "transition_levels": [{"charges": "+2/0", "above_valence_band_eV": 0.6, "below_conduction_band_eV": 1.1}, {"charges": "0/-1", "above_valence_band_eV": 1.56, "below_conduction_band_eV": 0.14}]}, "structure": {"cell": {"a": 5.312, "c": 11.176}, "sites": [["Cu", "4d", 0, 0.5, 0.25], ["Be", "2a", 0, 0, 0], ["Si", "2b", 0, 0, 0.5], ["Se", "8i", 0.247, 0.247, 0.1187]], "relaxed_in": "r²SCAN", "starting_structure": "a calculated one, made by putting other elements into a structure from the Materials Project or the Crystallography Open Database and relaxing it with the learned potential PET-OMat"}, "ground_state": {"method": "r²SCAN", "program": "our DFT code", "energy_above_hull_meV_per_atom": 37, "magnetic_order": "none"}, "notes_on_the_results": {"notes": ["VASP then ran HSE06 on five of the defect's structures and on the perfect cell, with the atoms held. Those are the states that were stable in r²SCAN or might become so, and the hybrid hasn't tested any other charge. The valence-band top is the perfect cell's highest level, moved by r²SCAN's step from its k-point to the true top, and the gap of 1.7 eV is HSE06's by our DFT code.", "As the Fermi level rises through the gap, the defect's charge goes from +2 to 0, then −1. (+2/0) lies 0.60 eV above the valence-band top and 1.10 eV below the conduction-band bottom. It takes more than one electron at once, but there the charge +1 lies 0.01 eV higher, so near that a negative U isn't shown. (0/−1) lies 1.56 eV above the valence-band top and 0.14 eV below the conduction-band bottom.", "Counting from the valence-band top, the study from r²SCAN's energies, in the same gap, has (+2/+1) at 0.64 eV; (+1/0) at 0.66 eV; (0/−1) at 1.47 eV. Not all of that study's levels are settled.", "At a charge of +2, it has 4 Se at 2.35 Å, where Be had 4 Se at 2.28 Å. At a charge of 0, it has 3 Se at 2.51 Å, 2 Cu at 2.56 to 2.59 Å and 1 Si at 2.88 Å, where Be had 4 Se at 2.28 Å (of which 1 Se is now 3.91 Å away), and lies 1.6 Å off the site. At a charge of −1, with one unpaired electron and 47% of the atoms' spin on two Si and two Se, it has 1 Si at 2.43 Å, 3 Se at 2.54 Å and 2 Cu at 2.56 Å, where Be had 4 Se at 2.28 Å (of which 1 Se is now 4.07 Å away), and lies 1.8 Å off the site."], "on_the_method": {"known_error": "This sort of defect wasn't checked systematically, but donors' levels deeper than 0.1 eV were 0.3 eV from measured ones on average, and anion vacancies' 0.5 eV."}}, "run_times": {"this_property": ["Our DFT code, r²SCAN single point (8 atoms, 75 k-points): 9 s on 4 vCPUs (AMD EPYC).", "Our DFT code, HSE06 single point with band energies (8 atoms, 5×5×5 k-mesh, bands at 5 k-points): 1.8 min on 16 vCPUs (AMD EPYC).", "Our DFT code, r²SCAN single point with band energies (8 atoms, 147 k-points, bands at 4 k-points): 9 s on 4 vCPUs (AMD EPYC).", "Our DFT code, r²SCAN DFPT Γ-point phonons, permittivity and Born charges with their ground state (8 atoms, 147 k-points, 9×9×9 k-mesh for the density and further k-points of its own for the field's response): 55 s on 16 vCPUs (AMD EPYC).", "pydefect, finite-size charge corrections, 23 runs: 2 to 3 s each on 4 vCPUs, summing to 49 s.", "Its runs, timed or not, include those on the perfect crystal, and the semilocal search for the defect's structures."]}}